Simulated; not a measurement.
{"formula": "Nb2ZnC", "space_group": "P6_3/mmc", "property": "relaxed structure and formation energy", "method": {"name": "r²SCAN", "program": "dft", "known_error": "On alloys and other crystals with few anions or none in our tests, it missed measured formation enthalpies by 0.05 eV per atom and volumes by 1.5% on average. Its competing phases and elements may have used any of our builds. Put on one zero, their energies agreed within 0.13 meV per atom in nine of ten, but about one magnetic run in fifty ended in another state."}, "notes": ["A learned potential took the relaxation's first steps, and DFT finished it. No distortion of lower symmetry was looked for, except any that an order of spins or orbitals brings, so the crystal may be unstable against one.", "The hull is built from a list of measured and predicted phases of these elements, in the same method. Most of those were relaxed by a learned potential and then loosely by DFT, which in a few left the potential's cell as it was.", "In our tests the cohesive energies of 22 transition metals missed by 0.4 eV per atom on average, and a compound carries its elements' errors in proportion.", "The states at the Fermi level are averaged over about 0.1 eV.", "The formation energy is relative to bcc Nb, hcp Zn and graphite.", "Our list of phases has no other structure of this formula, so none was compared."], "values": {"formation_energy_eV_per_atom": -0.431, "energy_above_hull_meV_per_atom": 81, "cohesive_energy_eV_per_atom": 5.92, "band_gap_eV": 0.0, "states_at_fermi_level_per_eV_per_atom": 0.3, "unenhanced_sommerfeld_coefficient_mJ_per_K2_per_mol_of_atoms": 0.71, "density_g_per_cm3": 7.52, "volume_Å3_per_atom": 14.52, "magnetic_order": "none", "dimensions_of_bonding": 3, "is_polar": false, "nearest_neighbours_Å": {"Nb–C": 2.18, "Nb–Zn": 2.85}, "neighbours": {"Nb": "3 C at 2.18 Å, 3 Zn at 2.85 Å and 9 Nb (3 at 3.02 and 6 at 3.14 Å)", "Zn": "6 Nb at 2.85 Å and 6 Zn at 3.14 Å [anticuboctahedron]", "C": "6 Nb at 2.18 Å [CNb₆ octahedron]"}, "lowest_mixture_of_other_formulas": [{"formula": "Nb3Zn3C", "space_group": "Fd-3m", "share_of_atoms": 0.583, "formation_energy_eV_per_atom": -0.413, "structure_is_from": "Alexandria"}, {"formula": "Nb6C5", "space_group": "C2/m", "share_of_atoms": 0.229, "formation_energy_eV_per_atom": -0.699, "structure_is_from": "the Materials Project"}, {"formula": "Nb2C", "space_group": "Pnma", "share_of_atoms": 0.188, "formation_energy_eV_per_atom": -0.591, "structure_is_from": "the Materials Project"}], "energy_above_that_mixture_meV_per_atom": 81}, "structure": {"cell": {"a": 3.138, "c": 13.624}, "sites": [["Nb", "4f", "1/3", "2/3", 0.5885], ["Zn", "2c", "1/3", "2/3", 0.25], ["C", "2a", 0, 0, 0]], "relaxed_in": "r²SCAN", "before_relaxation": {"source": "a calculated one from the Open Quantum Materials Database", "space_group": "P6_3/mmc", "cell": {"a": 3.154, "c": 13.726}, "sites": [["Nb", "4f", "1/3", "2/3", 0.5883], ["Zn", "2c", "1/3", "2/3", 0.25], ["C", "2a", 0, 0, 0]]}}, "notes_on_the_results": {"notes": ["Through its 3 C, Nb shares edges with 3 Nb, and corners with 9 Nb (Nb–C–Nb 92 to 180°). That count leaves out Zn.", "No lower state came from starting with parallel spins."]}, "run_times": {"relaxation_and_ground_state": ["The learned potential PET-MAD, first guess at the structure, which DFT may not use (8 atoms): 12 s on 4 vCPUs (AMD EPYC).", "r²SCAN single point, 5 runs (8 atoms): from 7 s (363 k-points, light settings) to 15 s (1,024 k-points) on 4 vCPUs (AMD EPYC), summing to 52 s.", "r²SCAN relaxation (8 atoms, 432 k-points, 6 steps): 15 s on 4 vCPUs (AMD EPYC).", "r²SCAN relaxation (8 atoms, 1,024 k-points, 4 steps): 9 s on 16 vCPUs (AMD EPYC).", "r²SCAN single point with band energies, 3 runs (8 atoms, 441 k-points): from 9 s (bands at 24 k-points) to 23 s (bands at 164 k-points) on 4 vCPUs (AMD EPYC), summing to 42 s.", "r²SCAN single point with band energies (8 atoms, 441 k-points, bands at 520 k-points): 10 s on 16 vCPUs (AMD EPYC).", "Together these used 13 vCPU-minutes."]}}